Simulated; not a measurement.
{"formula": "Ag2HfF6", "space_group": "P4_2/mnm", "property": "refractive index and optical absorption", "method": {"name": "r²SCAN by independent particles, moved to HSE06's gap, without excitons, local fields, phonons or spin–orbit coupling", "program": "dft", "known_error": "In our tests on 54 crystals with direct gaps over 1.2 eV, it missed the refractive index measured below the gap by 3% on average, while Abbe numbers were about a quarter too high, and absorption near the edge was often only half the measured."}, "notes": ["The onsets rest on HSE06's gap, which is too narrow in such halides, and leave out excitons, which lower a real edge and so take back part of that error. In our tests on five, that gap lay from 1.5 eV under the measured edge of absorption to 0.3 above it.", "The remaining notes are on the crystal's structure and ground state.", "r²SCAN puts Cu's and Ag's filled d levels too high, so such a compound's gap is typically 1 to 2 eV too narrow, and can close."], "caution": "Some of these results are doubtful; see the notes after them.", "structure": {"cell": {"a": 5.301, "c": 10.68}, "sites": [["Ag", "4e", 0, 0, 0.3373], ["Hf", "2a", 0, 0, 0], ["F", "4f", 0.267, 0.267, 0], ["F", "8j", 0.3164, 0.3164, 0.3631]], "relaxed_in": "r²SCAN", "starting_structure": "a calculated one from the Alexandria database"}, "values": {"refractive_index_at_long_wavelengths": 1.54, "electronic_permittivity": 2.37, "refractive_index_at_589_nm": 1.55, "refractive_index_at_589_nm_by_polarisation": {"across c": 1.55, "along c": 1.56}, "birefringence_at_long_wavelengths": 0.016, "birefringence_at_589_nm": 0.016, "abbe_number": 61, "onset_of_direct_absorption_at_1_per_μm_eV": 5.01, "onset_above_band_gap_eV": 0.7, "onset_of_direct_absorption_at_10_per_μm_eV": 7.28, "direct_absorption_at_589_nm_per_μm": 0, "efficiency_of_an_ideal_solar_cell_0.5_μm_thick_by_direct_absorption_percent": 0.0}, "ground_state": {"method": "r²SCAN", "program": "dft", "energy_above_hull_meV_per_atom": 49, "magnetic_order": "none"}, "notes_on_the_results": {"notes": ["Every transition is moved up by 1.58 eV, which makes the least direct gap 4.31 eV, as in HSE06. That is also its band gap.", "The transition across r²SCAN's least direct gap, at Γ, is forbidden or nearly so: its Kane energy 2|p|²/m is under 0.01 eV. No transition at that point up to 3.0 eV higher has a mean Kane energy of 1 eV.", "Direct absorption that is under 1 per μm, but can still matter in a thick piece, begins at the least direct gap of 4.31 eV.", "The polarisations' onsets lie close together: their spread, from where one reaches 1 per μm to where all do, is 0.03 eV.", "Up to 11 eV, the mean ε₂, smoothed, has peaks of 0.91 at 7.4 eV, 0.97 at 8.1 eV and 4.9 at 10.9 eV.", "Spin–orbit coupling, which is left out, narrows the least direct gap by 0.08 eV, and may move the onsets by as much.", "The remaining notes are on the crystal's structure and ground state.", "The crystal lies 49 meV per atom above another structure of this formula, one built by analogy with a form of K₂HfF₆, in space group C2/c."]}, "run_times": {"this_property": ["HSE06 single point with band energies (18 atoms, 75 k-points, bands at 5 k-points): 55 s on 16 vCPUs (AMD EPYC).", "r²SCAN single point with independent-particle optics, 2 runs (18 atoms, 64 k-points): 20 s (1 k-point for the optics, 41 empty bands) and 9.5 min (71 empty bands) on 4 vCPUs (AMD EPYC).", "Together these used 54 vCPU-minutes."]}}